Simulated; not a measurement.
{"formula": "Ta2Nb2Pd", "space_group": "Fmmm", "property": "relaxed structure and formation energy", "method": {"name": "r²SCAN", "program": "dft", "known_error": "On alloys and other crystals with few anions or none in our tests, it missed measured formation enthalpies by 0.05 eV per atom and volumes by 1.5% on average. Its competing phases and elements may have used any of our builds. Put on one zero, their energies agreed within 0.13 meV per atom in nine of ten, but about one magnetic run in fifty ended in another state."}, "notes": ["A learned potential took the relaxation's first steps, and DFT finished it. No distortion of lower symmetry was looked for, except any that an order of spins or orbitals brings, so the crystal may be unstable against one.", "The values with spin–orbit coupling rest on a further run, with no atom moved. All the others leave it out.", "The hull is built from a list of measured and predicted phases of these elements, in the same method. Most of those were relaxed by a learned potential and then loosely by DFT, which in a few left the potential's cell as it was.", "In our tests the cohesive energies of 22 transition metals missed by 0.4 eV per atom on average, and a compound carries its elements' errors in proportion.", "The states at the Fermi level are averaged over about 0.1 eV.", "The formation energy is relative to bcc Ta, bcc Nb and fcc Pd (ferromagnetic in r²SCAN, unlike the real metal; the moments lower that metal by about 10 meV per Pd atom).", "Our list of phases has no other structure of this formula, so none was compared."], "values": {"formation_energy_eV_per_atom": -0.131, "energy_above_hull_meV_per_atom": 41, "cohesive_energy_eV_per_atom": 6.71, "band_gap_eV": 0.0, "states_at_fermi_level_per_eV_per_atom": 1.06, "unenhanced_sommerfeld_coefficient_mJ_per_K2_per_mol_of_atoms": 2.51, "density_g_per_cm3": 12.53, "volume_Å3_per_atom": 17.34, "magnetic_order": "none", "formation_energy_with_spin_orbit_eV_per_atom": -0.133, "band_gap_with_spin_orbit_eV": 0.0, "states_at_fermi_level_with_spin_orbit_per_eV_per_atom": 1.06, "dimensions_of_bonding": 3, "is_polar": false, "nearest_neighbours_Å": {"Nb–Pd": 2.76, "Ta–Ta": 2.83}, "neighbours": {"Ta": "10 Ta (6 at 2.83 to 2.88 and 4 at 3.25 to 3.39 Å) and 4 Nb (2 at 2.86 and 2 at 3.23 Å)", "Nb": "4 Pd (2 at 2.76 and 2 at 3.14 Å), 6 Nb (4 at 2.83 and 2 at 3.39 Å) and 4 Ta (2 at 2.86 and 2 at 3.23 Å)", "Pd": "8 Nb (4 at 2.76 and 4 at 3.14 Å) and 4 Pd at 2.83 Å"}, "lowest_mixture_of_other_formulas": [{"formula": "Ta4Nb4Pd", "space_group": "I4/mmm", "share_of_atoms": 0.6, "formation_energy_eV_per_atom": -0.109, "structure_is_by_analogy": true}, {"formula": "TaNbPd", "space_group": "P4/nmm", "share_of_atoms": 0.4, "formation_energy_eV_per_atom": -0.266, "structure_is_from": "Alexandria"}], "energy_above_that_mixture_meV_per_atom": 41}, "structure": {"cell": {"a": 3.394, "b": 4.536, "c": 22.534}, "sites": [["Ta", "8i", 0, 0, 0.1983], ["Nb", "8i", 0, 0, 0.4037], ["Pd", "4a", 0, 0, 0]], "relaxed_in": "r²SCAN", "before_relaxation": {"source": "a calculated one, made by putting other elements into a structure from the Materials Project or the Crystallography Open Database and relaxing it with the learned potential PET-OMat", "space_group": "Fmmm", "cell": {"a": 3.425, "b": 4.519, "c": 22.794}, "sites": [["Ta", "8i", 0, 0, 0.1982], ["Nb", "8i", 0, 0, 0.4033], ["Pd", "4a", 0, 0, 0]]}}, "notes_on_the_results": {"notes": ["No lower state came from starting with parallel or opposed spins."]}, "run_times": {"relaxation_and_ground_state": ["r²SCAN single point, 19 runs: from 8 s (5 atoms, 384 k-points, light settings) to 33 s (10 atoms, 200 k-points, spin-polarised, light settings) on 4 vCPUs (AMD EPYC), summing to 5.0 min.", "r²SCAN single point (10 atoms, 240 k-points, spin-polarised, light settings): 16 s on 16 vCPUs (AMD EPYC).", "r²SCAN relaxation (5 atoms, 495 k-points, 6 steps): 25 s on 4 vCPUs (AMD EPYC).", "r²SCAN relaxation (5 atoms, 1,152 k-points, 7 steps): 17 s on 16 vCPUs (AMD EPYC).", "r²SCAN single point with band energies (5 atoms, 513 k-points, bands at 447 k-points): 26 s on 4 vCPUs (AMD EPYC).", "r²SCAN single point with density of states (5 atoms, 200 k-points, 1,600-point k-mesh for the density of states): 16 s on 4 vCPUs (AMD EPYC).", "r²SCAN+SOC single point with density of states (5 atoms, 200 k-points, 1,600-point k-mesh for the density of states): 18 s on 16 vCPUs (AMD EPYC).", "Together these used 38 vCPU-minutes."]}}